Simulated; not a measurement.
{"material": "amorphous Ge₃₈Se₃₄S₂₈", "family": "infrared chalcogenide glasses", "design": {"base": "Se", "second": "Ge", "second_percent": 38, "third": "S", "third_percent": 28, "fourth": null, "fourth_percent": 0}, "nominal_atomic_percent": {"Ge": 38.0, "S": 28.0, "Se": 34.0}, "method": "One cell of this glass, which learned potentials quenched from the melt and DFT then relaxed. One cell's values scatter about the glass's. The melts were cooled under a load, which was chosen to bring six trial glasses near their measured densities. So fast a quench leaves more disorder than a real glass has, and the composition may really crystallise or unmix. VASP then calculated the cells in r²SCAN+rVV10 at one k-point, without spin. A cell counts as relaxed if no force is over 0.15 eV/Å. A learned potential proposes how the ions follow a strain or a field, and directions in which it slides are pinned. That can leave one cell's modulus a fifth too high. The moduli are Voigt's averages, an upper bound. Neighbours are counted within 0.4 Å of the sum of their covalent radii but not across four-membered rings, and their means are over the atoms. The mean bond length averages each kind of bond's median. The formation energy is from the elements' crystals and molecules, whose runs had their own cutoff and k-meshes, with no correction. The electrons' responses are plain r²SCAN's. The spectrum is of independent electrons on a finer mesh, with the empty bands raised by HSE06's shift. Tauc's line is fitted where α is 100,000 to 400,000 per cm. The index is at 1550 nm, from that spectrum alone. The index leaves out the defects' absorption, below the Tauc gap or under 0.25 eV in r²SCAN. A nearly gapless cell's index can be a fifth from the others'.", "check_against_measurements": {"summary": "Against measurements on chalcogenide films and glasses, this method's mean error, and its root-mean-square error in a change, were: density 3% low and 4% (32 cases, and 1 with no value); Young's modulus 14% low and 20% (32 cases); index 7% high and 11% (18 cases); dielectric constant κ 4% high and 24% (8 cases, and 2 with no value); Tauc gap 22% low and 29% (27 cases). Over amorphous materials of all sorts, they were 1% high and 2% for 50 bond lengths, and 1% high and 13% for 53 coordination numbers. Between like materials the Tauc gap did no better than predicting no change. There were too few cases to judge dielectric constant κ. No formation energy or thermal conductivity was compared.", "properties": {"density": {"bar": "met", "least_change_taken_as_resolved": "10%"}, "Young's modulus": {"bar": "missed, with an error in a change of 20%, against a bar of 13% and 44% for predicting no change", "least_change_taken_as_resolved": "22%"}, "refractive index": {"bar": "missed, with an error in a change of 11%, against a bar of 3.5% and 22% for predicting no change", "least_change_taken_as_resolved": "13%"}, "mean bond length": {"bar": "missed, with an error in a change of 2.7% among films, against a bar of 2% and 22% for predicting no change", "least_change_taken_as_resolved": "4%"}, "mean coordination number": {"bar": "missed, with an error in a change of 13% (15% among films), against a bar of 10% and 69% for predicting no change", "least_change_taken_as_resolved": "17%"}}, "failed": {"Tauc gap, between like materials": "an error in a change of 29%, against a bar of 9% and 24% for predicting no change"}}, "atoms_in_the_cell": {"Ge": 38, "S": 28, "Se": 34}, "density_g_per_cm3": 3.661, "youngs_modulus_gpa": 17.509, "mean_coordination": 2.78, "mean_bond_length_angstrom": 2.336, "formation_energy_ev_per_atom": -0.214, "bulk_modulus_gpa": 13.373, "shear_modulus_gpa": 6.83, "failures": [], "structure_from_the_learned_potential": {"cubic_cell_side_angstrom": 14.11, "positions_angstrom": {"Ge": [[4.938, 11.549, 1.358], [5.303, 13.117, 4.974], [6.624, 3.312, 0.742], [1.707, 7.041, 0.621], [7.506, 6.281, 3.706], [6.285, 6.561, 0.357], [11.284, 5.053, 9.492], [1.984, 0.292, 5.565], [2.047, 10.065, 9.247], [0.691, 5.106, 5.096], [9.77, 3.151, 11.148], [12.407, 3.438, 6.312], [7.053, 11.31, 12.593], [9.73, 10.906, 11.083], [5.063, 9.639, 7.344], [11.065, 11.051, 3.444], [11.431, 2.921, 13.088], [3.352, 1.404, 11.072], [8.223, 1.102, 10.901], [10.455, 8.314, 2.401], [5.735, 0.283, 13.371], [6.376, 4.537, 6.487], [5.04, 0.096, 9.516], [12.753, 10.021, 9.923], [8.057, 2.102, 6.032], [1.504, 7.401, 7.321], [13.86, 0.452, 13.196], [3.348, 10.266, 4.887], [10.074, 4.969, 1.63], [13.165, 7.231, 8.148], [9.79, 13.704, 5.597], [2.929, 4.387, 12.781], [2.898, 3.553, 6.72], [7.378, 11.561, 9.012], [0.528, 12.699, 10.872], [2.038, 9.88, 1.8], [0.892, 3.669, 14.103], [13.271, 13.542, 5.244]], "S": [[1.243, 9.748, 7.245], [3.388, 13.955, 3.936], [2.832, 11.697, 0.733], [13.403, 3.962, 12.582], [0.192, 1.373, 4.74], [0.8, 7.276, 5.074], [0.882, 5.221, 1.641], [11.664, 13.409, 6.749], [1.446, 10.603, 3.856], [9.394, 5.327, 10.628], [0.855, 12.686, 6.402], [11.862, 9.123, 8.134], [7.582, 1.484, 13.209], [12.938, 12.22, 9.551], [5.477, 12.776, 11.83], [11.69, 0.664, 12.947], [4.006, 11.656, 6.593], [8.244, 3.776, 7.473], [11.441, 9.668, 11.714], [12.907, 4.408, 4.248], [2.448, 12.161, 9.918], [11.375, 6.717, 1.157], [6.964, 6.591, 5.836], [3.77, 1.29, 13.338], [11.431, 2.836, 9.602], [2.818, 3.597, 10.713], [9.712, 11.787, 9.082], [0.597, 9.199, 10.724]], "Se": [[7.605, 9.689, 10.931], [12.717, 12.718, 3.102], [2.689, 3.948, 4.403], [3.49, 8.002, 1.934], [10.649, 10.348, 1.223], [11.16, 2.936, 1.363], [11.591, 8.928, 4.4], [4.248, 9.142, 9.512], [5.373, 4.558, 13.055], [9.439, 4.96, 3.897], [8.104, 0.049, 7.213], [0.681, 4.277, 7.415], [2.311, 6.669, 12.484], [7.356, 9.851, 7.223], [8.065, 8.303, 2.639], [9.813, 1.702, 4.488], [4.494, 4.87, 7.896], [0.69, 1.515, 0.989], [8.34, 4.991, 14.047], [6.037, 9.909, 0.053], [6.173, 2.161, 9.999], [6.064, 2.769, 4.924], [5.376, 10.84, 3.597], [13.025, 6.316, 10.375], [9.03, 11.873, 4.351], [6.133, 13.567, 1.443], [0.197, 8.887, 0.715], [5.65, 5.426, 2.522], [0.69, 0.981, 11.003], [0.086, 12.219, 13.155], [9.131, 12.369, 12.868], [3.083, 1.305, 7.439], [11.363, 5.731, 7.186], [4.15, 8.207, 5.676]]}}, "structure_relaxed_by_dft": {"cubic_cell_side_angstrom": 14.222, "positions_angstrom": {"Ge": [[4.774, 11.369, 1.174], [5.324, 13.068, 4.9], [6.594, 3.291, 0.673], [1.617, 7.059, 0.673], [7.511, 6.39, 3.649], [6.399, 6.688, 0.333], [11.424, 5.082, 9.6], [2.042, 0.267, 5.607], [2.047, 10.152, 9.337], [0.686, 5.188, 5.191], [9.932, 3.221, 11.374], [12.612, 3.429, 6.451], [7.449, 11.46, 13.217], [9.904, 11.135, 11.097], [5.015, 9.656, 7.381], [11.079, 11.171, 3.539], [11.705, 3.117, 13.245], [3.464, 1.396, 11.129], [8.441, 1.022, 11.152], [10.382, 8.514, 2.282], [5.782, 0.201, 13.445], [6.436, 4.625, 6.444], [5.241, 14.071, 9.767], [12.876, 10.083, 9.969], [8.094, 2.147, 6.055], [1.548, 7.504, 7.401], [14.027, 0.513, 13.28], [3.318, 10.304, 4.875], [10.115, 5.108, 1.562], [13.331, 7.302, 8.24], [9.88, 13.895, 5.737], [3.003, 4.429, 12.882], [2.95, 3.547, 6.726], [7.374, 11.457, 9.265], [0.503, 12.825, 10.918], [1.874, 9.893, 1.91], [1.003, 3.683, 14.22], [13.388, 13.714, 5.375]], "S": [[1.22, 9.855, 7.329], [3.36, 13.918, 3.938], [2.605, 11.747, 0.899], [13.717, 4.005, 12.626], [0.274, 1.371, 4.752], [0.717, 7.363, 5.175], [0.862, 5.192, 1.666], [11.78, 13.755, 6.888], [1.328, 10.599, 3.994], [9.519, 5.377, 10.708], [0.847, 12.858, 6.554], [11.997, 9.169, 8.159], [7.635, 1.461, 13.424], [13.073, 12.284, 9.543], [5.782, 12.888, 11.863], [11.874, 0.858, 13.169], [3.996, 11.667, 6.586], [8.302, 3.868, 7.445], [11.548, 9.73, 11.703], [13.033, 4.411, 4.366], [2.456, 12.241, 10.032], [11.234, 6.954, 0.943], [6.991, 6.697, 5.794], [3.855, 1.311, 13.407], [11.549, 2.864, 9.753], [2.918, 3.611, 10.808], [9.696, 11.698, 8.961], [0.599, 9.243, 10.786]], "Se": [[7.838, 9.863, 11.298], [12.762, 12.825, 3.259], [2.671, 4.033, 4.431], [3.304, 8.005, 2.089], [10.547, 10.657, 1.267], [11.444, 3.214, 1.407], [11.578, 8.951, 4.289], [4.227, 9.204, 9.568], [5.42, 4.677, 13.121], [9.502, 5.139, 3.836], [8.196, 0.16, 7.345], [0.794, 4.351, 7.524], [2.271, 6.711, 12.65], [7.305, 9.777, 7.415], [7.997, 8.435, 2.541], [9.825, 1.694, 4.477], [4.563, 4.869, 7.895], [0.814, 1.535, 0.972], [8.378, 4.943, 14.127], [5.501, 9.756, 13.953], [6.39, 1.945, 9.979], [6.156, 2.88, 4.856], [5.292, 10.799, 3.52], [13.166, 6.371, 10.472], [9.156, 11.909, 4.717], [6.015, 13.403, 1.358], [0.063, 8.875, 0.78], [5.673, 5.519, 2.47], [0.723, 0.992, 11.07], [14.187, 12.373, 13.187], [9.733, 12.834, 12.617], [3.28, 1.303, 7.377], [11.577, 5.722, 7.277], [4.048, 8.231, 5.708]]}}, "run_times": ["melt and quench on a learned NEP in LAMMPS, and an anneal on PET-MAD-S 1.6, 6 runs (100 atoms): 1,368 to 1,488 s each on 4 vCPUs (AMD EPYC).", "r²SCAN+rVV10 relaxation in VASP, 6 runs (100 atoms): 388 to 2,645 s each on 16 vCPUs (AMD EPYC, Intel Xeon).", "r²SCAN response to a field in VASP, 4 runs (100 atoms): 1,092 to 2,099 s each on 16 vCPUs (AMD EPYC, Intel Xeon).", "r²SCAN+rVV10 force constants in VASP, 4 runs (100 atoms): 456 to 699 s each on 16 vCPUs (AMD EPYC, Intel Xeon).", "r²SCAN+rVV10 elastic constants in VASP, 6 runs (100 atoms): 673 to 1,601 s each on 16 vCPUs (AMD EPYC, Intel Xeon).", "HSE06 levels in VASP, 4 runs (100 atoms): 160 to 246 s each on 16 vCPUs (AMD EPYC, Intel Xeon).", "r²SCAN optical spectrum in VASP, 4 runs (100 atoms): 469 to 802 s each on 16 vCPUs (AMD EPYC, Intel Xeon)."]}